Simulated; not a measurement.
{"formula": "Y2Mg3Ni2", "space_group": "Cmmm", "property": "plasma frequency and Fermi velocity", "method": {"name": "r²SCAN", "program": "The DFT code and BoltzTraP2 26.3.1", "known_error": "In our tests on 28 metals, its plasma frequencies missed the measured ones by 13% in the median and were mostly too high, most of all in the magnets Fe and FeSn, at 1.7 and 2.6 times the measured."}, "notes": ["BoltzTraP2 interpolated the bands from 1656 irreducible k-points. The sums over the Fermi surface are at 300 K, without spin–orbit coupling. The plasma frequency is Drude's, unscreened. All electrons are taken to have one mean free path λ, which isn't calculated. Correlations that make electrons heavier are left out."], "structure": {"cell": {"a": 3.859, "b": 21.258, "c": 3.671}, "sites": [["Y", "4i", 0, 0.1765, 0], ["Mg", "2a", 0, 0, 0], ["Mg", "4j", 0, 0.4198, 0.5], ["Ni", "4j", 0, 0.2854, 0.5]], "relaxed_in": "r²SCAN", "starting_structure": "a calculated one from the Open Quantum Materials Database"}, "values": {"plasma_frequency_eV": 4.34, "rms_fermi_velocity_1e5_m_per_s": 4.96, "resistivity_times_mean_free_path_1e-16_ohm_m2": 14.1, "lowest_plasma_frequency_eV": 3.83, "highest_plasma_frequency_eV": 4.72, "resistivity_times_mean_free_path_along_best_axis_1e-16_ohm_m2": 12.4, "resistivity_times_mean_free_path_along_worst_axis_1e-16_ohm_m2": 15.6}, "ground_state": {"method": "r²SCAN", "program": "dft", "energy_above_hull_meV_per_atom": 0, "magnetic_order": "none"}, "notes_on_the_results": {"notes": ["The plasma frequency is 4.72 eV along a, 4.42 along c and 3.83 along b, with a root mean square of 4.34. On their own k-mesh, these sums have 0.63 states per eV and atom at the Fermi level.", "The resistivity times λ is 12.4 × 10⁻¹⁶ Ω m² along a, 14.6 along b and 15.6 along c, with a harmonic mean of 14.1."]}, "run_times": {"this_property": ["r²SCAN single point with band energies (7 atoms, 280 k-points, bands at 102 k-points): 20 s on 4 vCPUs (AMD EPYC).", "r²SCAN single point with band energies, 6 runs (7 atoms, 280 k-points): from 7 s (bands at 265 k-points) to 14 s (bands at 1,656 k-points) on 16 vCPUs (AMD EPYC), summing to 69 s.", "BoltzTraP2, band interpolation and Boltzmann transport, 4 runs (7 atoms): from 5 s (6 bands, 102 irreducible k-points) to 19 s (8 bands, 1,656 irreducible k-points) on 4 vCPUs, summing to 41 s.", "Together these used 22 vCPU-minutes."]}}